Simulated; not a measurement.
{"material": "amorphous Ge₂₉Sb₂₈S₄₃", "family": "infrared chalcogenide glasses", "design": {"base": "S", "second": "Ge", "second_percent": 29, "third": "Sb", "third_percent": 28, "fourth": null, "fourth_percent": 0}, "nominal_atomic_percent": {"Ge": 29.0, "S": 43.0, "Sb": 28.0}, "method": "One cell of this glass, which learned potentials quenched from the melt and DFT then relaxed. One cell's values scatter about the glass's. The melts were cooled under a load, which was chosen to bring six trial glasses near their measured densities. So fast a quench leaves more disorder than a real glass has, and the composition may really crystallise or unmix. VASP then calculated the cells in r²SCAN+rVV10 at one k-point, without spin. A cell counts as relaxed if no force is over 0.15 eV/Å. A learned potential proposes how the ions follow a strain or a field, and directions in which it slides are pinned. That can leave one cell's modulus a fifth too high. The moduli are Voigt's averages, an upper bound. Neighbours are counted within 0.4 Å of the sum of their covalent radii but not across four-membered rings, and their means are over the atoms. The mean bond length averages each kind of bond's median. The formation energy is from the elements' crystals and molecules, whose runs had their own cutoff and k-meshes, with no correction. The electrons' responses are plain r²SCAN's. The spectrum is of independent electrons on a finer mesh, with the empty bands raised by HSE06's shift. Tauc's line is fitted where α is 100,000 to 400,000 per cm. The index is at 1550 nm, from that spectrum alone. The index leaves out the defects' absorption, below the Tauc gap or under 0.25 eV in r²SCAN. A nearly gapless cell's index can be a fifth from the others'.", "check_against_measurements": {"summary": "Against measurements on chalcogenide films and glasses, this method's mean error, and its root-mean-square error in a change, were: density 3% low and 4% (32 cases, and 1 with no value); Young's modulus 14% low and 20% (32 cases); index 7% high and 11% (18 cases); dielectric constant κ 4% high and 24% (8 cases, and 2 with no value); Tauc gap 22% low and 29% (27 cases). Over amorphous materials of all sorts, they were 1% high and 2% for 50 bond lengths, and 1% high and 13% for 53 coordination numbers. Between like materials the Tauc gap did no better than predicting no change. There were too few cases to judge dielectric constant κ. No formation energy or thermal conductivity was compared.", "properties": {"density": {"bar": "met", "least_change_taken_as_resolved": "10%"}, "Young's modulus": {"bar": "missed, with an error in a change of 20%, against a bar of 13% and 44% for predicting no change", "least_change_taken_as_resolved": "22%"}, "refractive index": {"bar": "missed, with an error in a change of 11%, against a bar of 3.5% and 22% for predicting no change", "least_change_taken_as_resolved": "13%"}, "mean bond length": {"bar": "missed, with an error in a change of 2.7% among films, against a bar of 2% and 22% for predicting no change", "least_change_taken_as_resolved": "4%"}, "mean coordination number": {"bar": "missed, with an error in a change of 13% (15% among films), against a bar of 10% and 69% for predicting no change", "least_change_taken_as_resolved": "17%"}}, "failed": {"Tauc gap, between like materials": "an error in a change of 29%, against a bar of 9% and 24% for predicting no change"}}, "atoms_in_the_cell": {"Ge": 29, "S": 43, "Sb": 28}, "density_g_per_cm3": 4.354, "youngs_modulus_gpa": 30.712, "mean_coordination": 2.94, "mean_bond_length_angstrom": 2.495, "formation_energy_ev_per_atom": -0.107, "static_dielectric_constant": 24.019, "refractive_index": 3.951, "tauc_gap_ev": 0.66, "bulk_modulus_gpa": 20.611, "shear_modulus_gpa": 12.268, "electronic_dielectric_constant": 13.072, "hse06_gap_between_levels_at_gamma_ev": 0.716, "failures": [], "structure_from_the_learned_potential": {"cubic_cell_side_angstrom": 13.869, "positions_angstrom": {"Ge": [[7.675, 5.035, 13.282], [3.885, 1.636, 2.906], [6.059, 5.549, 9.773], [5.414, 8.874, 0.507], [7.68, 4.911, 2.916], [2.513, 5.402, 10.812], [12.654, 8.766, 10.944], [10.657, 12.231, 2.786], [1.299, 10.413, 4.13], [2.0, 6.62, 0.016], [6.654, 7.87, 5.998], [12.454, 7.772, 4.867], [5.247, 9.379, 8.256], [9.386, 3.243, 13.828], [8.784, 9.034, 3.464], [12.171, 11.698, 5.965], [11.395, 6.069, 3.387], [0.687, 13.665, 3.037], [4.228, 12.195, 9.786], [5.668, 1.23, 5.621], [7.76, 10.663, 1.943], [2.218, 8.774, 10.899], [9.817, 6.973, 8.007], [4.821, 3.49, 13.407], [9.444, 0.104, 11.219], [4.26, 3.7, 7.558], [7.317, 11.846, 12.503], [5.935, 1.329, 13.818], [9.303, 6.908, 2.25]], "S": [[5.183, 2.897, 4.213], [11.306, 13.342, 4.667], [4.821, 0.517, 11.979], [2.779, 3.093, 1.657], [3.698, 3.694, 9.937], [1.499, 11.571, 2.249], [2.573, 0.484, 4.268], [0.874, 4.39, 11.971], [0.676, 8.275, 12.647], [11.774, 12.366, 8.086], [4.894, 7.36, 7.317], [3.526, 10.708, 8.167], [0.759, 3.558, 8.034], [8.652, 10.496, 13.761], [6.02, 9.094, 10.336], [11.887, 10.788, 11.922], [0.28, 8.503, 3.531], [1.808, 6.898, 9.39], [6.457, 3.95, 11.69], [2.307, 13.37, 9.788], [6.05, 7.748, 3.844], [0.452, 9.87, 9.617], [11.853, 12.922, 1.021], [10.693, 8.998, 8.332], [8.533, 6.666, 6.117], [4.388, 1.4, 7.439], [5.556, 10.808, 1.743], [8.46, 12.689, 2.803], [10.937, 10.034, 2.912], [6.037, 5.139, 1.005], [0.566, 11.582, 5.901], [5.507, 12.937, 5.077], [3.353, 9.854, 4.814], [7.889, 1.369, 5.761], [9.079, 3.205, 2.22], [4.998, 0.169, 1.665], [1.201, 4.308, 4.424], [1.127, 11.996, 12.94], [13.456, 6.954, 6.726], [7.0, 9.902, 6.9], [6.44, 4.199, 7.913], [3.768, 6.458, 12.31], [3.25, 8.426, 1.363]], "Sb": [[13.359, 5.287, 1.715], [10.456, 7.847, 13.865], [0.718, 1.347, 6.964], [8.405, 0.241, 13.693], [8.807, 5.866, 10.142], [2.846, 1.968, 11.858], [10.575, 3.322, 10.736], [10.765, 4.077, 5.036], [12.672, 2.498, 1.682], [13.177, 10.823, 0.283], [12.099, 0.893, 8.529], [3.53, 7.668, 3.77], [1.885, 5.233, 6.58], [0.122, 12.148, 10.715], [1.264, 1.327, 0.746], [8.071, 7.508, 12.359], [12.624, 5.37, 10.971], [7.761, 1.613, 9.81], [11.391, 5.224, 13.559], [9.787, 2.552, 8.023], [11.987, 0.831, 11.412], [10.602, 9.53, 5.856], [8.842, 11.539, 10.327], [7.802, 12.768, 5.939], [6.856, 12.938, 8.777], [13.268, 2.639, 4.577], [11.802, 5.241, 7.477], [4.91, 10.551, 11.985]]}}, "structure_relaxed_by_dft": {"cubic_cell_side_angstrom": 13.802, "positions_angstrom": {"Ge": [[7.786, 5.03, 13.312], [3.815, 1.616, 2.712], [6.084, 5.508, 9.773], [5.582, 8.714, 0.505], [7.654, 4.864, 2.99], [2.538, 5.215, 10.79], [12.463, 8.511, 11.135], [10.577, 12.317, 2.774], [1.26, 10.419, 4.087], [2.115, 6.494, 0.077], [6.48, 7.827, 6.042], [12.38, 7.806, 4.87], [5.011, 9.369, 8.273], [9.421, 3.151, 0.102], [8.702, 9.041, 3.528], [12.116, 11.779, 5.925], [11.313, 6.096, 3.417], [0.617, 13.707, 3.036], [4.186, 12.169, 9.812], [5.753, 1.212, 5.42], [7.735, 10.652, 1.947], [2.091, 8.652, 10.832], [9.796, 7.081, 7.951], [4.849, 3.669, 13.278], [9.414, 13.794, 11.109], [4.326, 3.612, 7.576], [7.239, 11.732, 12.442], [5.905, 1.418, 13.684], [9.232, 6.913, 2.251]], "S": [[5.217, 2.857, 3.989], [11.204, 13.442, 4.658], [5.078, 0.514, 11.682], [2.655, 3.055, 1.457], [3.816, 3.51, 9.959], [1.453, 11.58, 2.174], [2.562, 0.518, 4.158], [0.884, 4.146, 11.886], [0.626, 8.081, 12.684], [11.547, 12.43, 8.022], [4.732, 7.301, 7.364], [3.261, 10.682, 8.215], [0.785, 3.525, 8.078], [8.742, 10.521, 13.735], [5.979, 9.139, 10.268], [11.747, 10.712, 11.94], [0.217, 8.547, 3.442], [1.8, 6.642, 9.321], [6.663, 3.916, 11.64], [2.248, 13.683, 9.592], [5.952, 7.607, 3.878], [0.177, 9.477, 9.634], [11.825, 12.963, 1.014], [10.656, 9.09, 8.274], [8.444, 6.717, 6.135], [4.46, 1.36, 7.268], [5.545, 10.756, 1.681], [8.379, 12.755, 2.744], [10.883, 10.128, 2.917], [6.064, 5.093, 1.046], [0.592, 11.65, 5.861], [5.556, 12.847, 4.968], [3.334, 9.878, 4.695], [7.97, 1.325, 5.618], [8.998, 3.101, 2.342], [4.849, 0.122, 1.435], [1.359, 4.115, 4.486], [1.063, 11.946, 12.809], [13.477, 7.044, 6.688], [6.707, 9.909, 6.835], [6.459, 4.235, 7.79], [3.777, 6.45, 12.185], [3.311, 8.326, 1.299]], "Sb": [[13.352, 5.288, 1.837], [10.547, 7.829, 0.067], [0.846, 1.294, 7.039], [8.332, 0.2, 13.566], [8.796, 5.98, 10.096], [2.857, 1.443, 11.38], [10.4, 3.449, 10.739], [10.798, 4.122, 5.11], [12.49, 2.562, 1.883], [13.195, 10.837, 0.459], [12.073, 0.983, 8.506], [3.443, 7.642, 3.726], [2.042, 5.101, 6.64], [13.551, 11.926, 10.708], [0.979, 1.366, 0.69], [8.129, 7.553, 12.395], [12.68, 5.33, 10.882], [7.682, 1.452, 9.657], [11.459, 5.182, 13.529], [9.704, 2.616, 8.015], [11.964, 0.794, 11.38], [10.538, 9.628, 5.774], [8.732, 11.338, 10.233], [7.876, 12.645, 5.854], [6.833, 12.742, 8.589], [13.26, 2.573, 4.717], [11.825, 5.39, 7.508], [4.846, 10.38, 12.165]]}}, "run_times": ["melt and quench on a learned NEP in LAMMPS, and an anneal on PET-MAD-S 1.6, 6 runs (100 atoms): 987 to 1,430 s each on 4 vCPUs (AMD EPYC).", "r²SCAN+rVV10 relaxation in VASP, 6 runs (100 atoms): 341 to 1,023 s each on 16 vCPUs (AMD EPYC, Intel Xeon).", "r²SCAN response to a field in VASP, with no result: 81 s on 16 vCPUs (Intel Xeon).", "r²SCAN+rVV10 elastic constants in VASP, 6 runs (100 atoms): 966 to 1,294 s each on 16 vCPUs (AMD EPYC, Intel Xeon).", "HSE06 levels in VASP, 4 runs (100 atoms): 162 to 192 s each on 16 vCPUs (AMD EPYC).", "r²SCAN optical spectrum in VASP, 4 runs (100 atoms): 422 to 1,132 s each on 16 vCPUs (AMD EPYC, Intel Xeon).", "r²SCAN response to a field in VASP, 3 runs (100 atoms): 2,100 to 3,566 s each on 16 vCPUs (AMD EPYC).", "r²SCAN+rVV10 force constants in VASP, 3 runs (100 atoms): 623 to 1,648 s each on 16 vCPUs (AMD EPYC)."]}